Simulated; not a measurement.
{"formula": "Ag3Sc(AsO4)2", "space_group": "C2/m", "property": "large polarons", "method": {"name": "r²SCAN, by Fröhlich's model and Feynman's solution of it, from the band masses, the Born charges and the vibrations at Γ", "program": "dft", "known_error": "In our tests on six simple semiconductors and halides, the electrons' coupling lay within 20% of the value that follows from measurements in five (listed by Devreese, arXiv:cond-mat/0004497) and was half of it in CuCl (whose measured phonon we took from memory), and holes, edges of d or f bands and compounds of Pb, Bi or Po weren't tested."}, "notes": ["The remaining notes are on the crystal's structure and ground state.", "r²SCAN puts Cu's and Ag's filled d levels too high, so such a compound's gap is typically 0.8 to 1.5 eV too narrow, and can close."], "caution": "Some of these results are doubtful; see the notes after them.", "values": {"electron_frohlich_coupling": null, "electron_polaron_binding_meV": null, "electron_polaron_mass_m_e": null, "hole_frohlich_coupling": null, "hole_polaron_binding_meV": null, "hole_polaron_mass_m_e": null, "mean_longitudinal_polar_phonon_meV": null}, "structure": {"cell": {"a": 9.068, "b": 5.736, "c": 7.207, "beta": 94.28}, "sites": [["Ag", "2a", 0, 0, 0], ["Ag", "4i", 0.3265, 0, 0.8006], ["Sc", "2c", 0, 0, 0.5], ["As", "4i", 0.3407, 0, 0.2904], ["O", "4i", 0.2281, 0, 0.4659], ["O", "4i", 0.2403, 0, 0.0852], ["O", "8j", 0.0442, 0.2647, 0.7003]], "relaxed_in": "r²SCAN", "starting_structure": "a calculated one, made by putting other elements into a structure from the Materials Project or the Crystallography Open Database and relaxing it with the learned potential PET-OMat"}, "ground_state": {"method": "r²SCAN", "program": "dft", "energy_above_hull_meV_per_atom": 17, "magnetic_order": "none"}, "notes_on_the_results": {"notes": ["A vibration at Γ is imaginary, at 21i cm⁻¹, so the crystal would distort. That vibration's kinetic energy is 68% Ag and 21% O. The model can't be solved with that vibration. ε∞, which doesn't depend on the vibrations, is 4.08."]}, "run_times": {"this_property": ["r²SCAN DFPT Γ-point phonons, permittivity and Born charges with their ground state (14 atoms, 75 k-points, further k-points of its own for the field's response): 41 s on 16 vCPUs (AMD EPYC).", "r²SCAN DFPT Γ-point phonons with their ground state (14 atoms, 320 k-points): 2.5 min on 16 vCPUs (Intel Xeon).", "r²SCAN single point with band energies, 2 runs (14 atoms, 48 k-points): 7 s (bands at 189 k-points) and 13 s (bands at 105 k-points) on 16 vCPUs.", "Together these used 56 vCPU-minutes."]}}